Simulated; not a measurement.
{"formula": "Ca5Ga2Al", "space_group": "I4/mcm", "property": "Bader charges", "method": {"name": "r²SCAN, with Bader's analysis of the density", "program": "our DFT code", "known_error": "In our tests on over 100 crystals, our DFT code's and VASP's mean charges of an element differed by 0.01 e in the median, and by about 0.3 e at most, in perchlorates, where our DFT code's match a calculation with all the electrons."}, "notes": ["A Bader charge is not an oxidation state: in a salt it's usually smaller, and in an alloy it also counts how the atoms share the space.", "Our own script averages the atoms' charges, and gives any maximum of the density on a bond between two like atoms of a non-metal or metalloid to those atoms.", "Electrons between the atoms, as in an electride, count as an atom's unless the density has a maximum there."], "caution": "The crystal's structure or ground state is in some doubt; see the notes after the results.", "structure": {"cell": {"a": 8.008, "c": 14.913}, "sites": [["Ca", "4c", 0, 0, 0], ["Ca", "16l", 0.1789, 0.6789, 0.1416], ["Ga", "8h", 0.3916, 0.8916, 0], ["Al", "4a", 0, 0, 0.25]], "relaxed_in": "r²SCAN", "starting_structure": "a calculated one from the Alexandria database"}, "values": {"mean_charges_e": {"Ca": 1.29, "Ga": -1.8, "Al": -2.83}, "mean_basin_volumes_Å3": {"Ca": 17.7, "Ga": 41.6, "Al": 67.5}}, "ground_state": {"method": "r²SCAN", "program": "our DFT code", "energy_above_hull_meV_per_atom": 14, "magnetic_order": "ferromagnetic", "kind_of_order_is_decided_in_this_method": false}, "notes_on_the_results": {"notes": ["The remaining notes are on the crystal's structure and ground state.", "The magnetic order is undecided, since the lowest states are too close to rank with confidence. DFT often gives a metal weak moments that the real one lacks, so this one's may not be real."]}, "run_times": {"this_property": ["Our DFT code, r²SCAN single point with Bader charges (16 atoms, 200 k-points, spin-polarised): 46 s on 16 vCPUs (AMD EPYC)."]}}